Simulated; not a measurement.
{"formula": "BaZnV2O7", "space_group": "P2_1/c", "property": "Bader charges", "method": {"name": "r²SCAN, with Bader's analysis of the density", "program": "our DFT code", "known_error": "In our tests on over 100 crystals, our DFT code's and VASP's mean charges of an element differed by 0.01 e in the median, and by about 0.3 e at most, in perchlorates, where our DFT code's match a calculation with all the electrons."}, "notes": ["Sites are numbered by element in the order of the structure's list, and are given only where an element's atoms differ by 0.05 e or more.", "A Bader charge is not an oxidation state: in a salt it's usually smaller, and in an alloy it also counts how the atoms share the space.", "Our own script averages the atoms' charges, and gives any maximum of the density on a bond between two like atoms of a non-metal or metalloid to those atoms.", "The remaining notes are on the crystal's structure and ground state.", "In our tests on thirteen oxides of pentavalent V, the gap in r²SCAN was from 13% narrower than the measured one to 30% wider, and more often wider."], "caution": "The crystal's structure or ground state is in some doubt; see the notes after the results.", "structure": {"cell": {"a": 5.561, "b": 15.182, "c": 8.762, "beta": 122.33}, "sites": [["Ba", "4e", 0.069, 0.2161, 0.353], ["Zn", "4e", 0.0728, 0.5494, 0.867], ["V", "4e", 0.4161, 0.0631, 0.2134], ["V", "4e", 0.4165, 0.6323, 0.6668], ["O", "4e", 0.2185, 0.1421, 0.7099], ["O", "4e", 0.2222, 0.5534, 0.1311], ["O", "4e", 0.2397, 0.053, 0.3216], ["O", "4e", 0.2694, 0.7156, 0.5234], ["O", "4e", 0.2976, 0.6369, 0.808], ["O", "4e", 0.312, 0.5268, 0.5581], ["O", "4e", 0.3495, 0.1616, 0.1201]], "relaxed_in": "r²SCAN", "starting_structure": "a calculated one from the Materials Project"}, "values": {"mean_charges_e": {"Ba": 1.69, "Zn": 1.43, "V": 2.24, "O": -1.09}, "charges_of_unlike_sites_e": {"O1": -1.14, "O2": -1.14, "O3": -1.09, "O4": -1.04, "O5": -1.08, "O6": -1.09, "O7": -1.02}, "mean_basin_volumes_Å3": {"Ba": 23.9, "Zn": 10.0, "V": 7.5, "O": 15.3}}, "ground_state": {"method": "r²SCAN", "program": "our DFT code", "energy_above_hull_meV_per_atom": 0, "magnetic_order": "none"}, "notes_on_the_results": {"notes": ["The remaining notes are on the crystal's structure and ground state.", "Learned potentials relaxed some other structures of this formula and put them higher, and DFT didn't calculate them, so one may still be lower."]}, "run_times": {"this_property": ["Our DFT code, r²SCAN single point with Bader charges (44 atoms, 72 k-points): 24 s on 16 vCPUs (AMD EPYC)."]}}